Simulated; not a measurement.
{"formula": "BaHgOsO6", "space_group": "C2", "property": "band gap", "method": {"name": "HSE06, without phonons or spin–orbit coupling, but for the values that name the coupling", "program": "dft", "known_error": "In our tests on 13 compounds of Ru, Rh or Os without moments, to which it gave under 2.3 eV, HSE06's gap was always wider than the measured one, by 0.35 eV on average."}, "notes": ["HSE06's band edges were sought on its k-mesh, at points where the ground state's bands lie at or near their edges, and where its own levels pointed to a narrower gap. So a place that symmetry doesn't fix is usually taken from those bands, and is only rough.", "The change that spin–orbit coupling makes to the gap is from HSE06 made self-consistent with it.", "Coordinates of k are in the reciprocal axes of the conventional cell."], "values": {"band_gap_eV": 2.4, "gap_type": "indirect", "valence_top_at": "near k = (0.56, 0, −0.51)", "conduction_bottom_at": "zone-boundary point k = (0, 0, 0.5)", "least_direct_gap_eV": 2.47, "least_direct_gap_at": "near k = (0.5, 0, 0.31)", "band_gap_with_spin_orbit_eV": 2.29, "least_direct_gap_with_spin_orbit_eV": 2.37}, "structure": {"cell": {"a": 5.894, "b": 10.289, "c": 5.153, "beta": 91.43}, "sites": [["Ba", "2a", 0, 0, 0], ["Hg", "2b", 0, 0.6287, 0.5], ["Os", "2b", 0, 0.2834, 0.5], ["O", "4c", 0.1631, 0.2452, 0.2254], ["O", "4c", 0.1848, 0.3976, 0.6498], ["O", "4c", 0.1962, 0.1354, 0.66]], "relaxed_in": "r²SCAN", "starting_structure": "a calculated one from the Alexandria database"}, "ground_state": {"method": "r²SCAN", "program": "dft", "energy_above_hull_meV_per_atom": 53, "band_gap_eV": 1.47, "band_gap_with_spin_orbit_eV": 1.38, "magnetic_order": "none"}, "run_times": {"this_property": ["HSE06 single point with band energies, 2 runs (9 atoms): 7 s (36 k-points, bands at 3 k-points) and 56 s (90 k-points, bands at 11 k-points) on 16 vCPUs.", "HSE06+SOC single point with band energies (9 atoms, 36 k-points, bands at 3 k-points): 58 s on 16 vCPUs (AMD EPYC).", "Together these used 32 vCPU-minutes."]}}